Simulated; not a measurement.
{"material": "amorphous Al₀.₅Ga₀.₅O₁.₂₉N₀.₁₄ on Si", "family": "amorphous insulators on silicon, germanium and other cubic channels", "design": {"channel": "Si", "host": "Ga", "guest": "Al", "share": 0.5, "nitrogen": 0.1}, "what": "band alignment of amorphous Al₀.₅Ga₀.₅O₁.₂₉N₀.₁₄ and Si(001), as the mean of 10 stacks", "method": "A stack is periodic, with two abrupt interfaces on Si(001), and has no native oxide, interlayer, hydrogen or fixed charge. The insulator has just enough extra anions to take the electrons of the faces' cut bonds. The insulator was melted and quenched between the faces by the learned potential PET-MAD, with every mass set to 25 u, under restraints that keep the channel whole, its back bonds free of anions, the anions apart and the film unpolarised. Then r²SCAN relaxed it for up to about eight steps at one k-point, with the channel's inner planes held, and lined up the two sides by the potentials at their atoms. The insulator's edges are medians over 6 cells of the glass alone, which PET-MAD quenched and r²SCAN relaxed. They are from PBE0 with 1/ε∞ of exact exchange, in one snapshot of PET-MAD's zero-point and 300 K vibrations. The channel's edges are HSE06's at r²SCAN's lattice, with the valence edge raised as spin–orbit coupling raises r²SCAN's. The code is our DFT code, but for the channel's lattice and spin–orbit shift and the glass's ε∞, which are VASP's. The optical permittivity is from r²SCAN in VASP.", "check_against_measurements": {"summary": "This method failed its check, against internal photoemission from one group on 12 channels and photoemission from seven groups on silicon. Between channels, a change in the insulator's conduction edge over the channel's valence edge was 0.68 eV off (root mean square), where 0.5 was allowed and predicting no change gives 0.70. A change of insulator was 0.69 eV off for electrons, against 0.64, and 0.87 for holes, against 0.92. Without silica, both were about twice as far off as predicting no change. Against internal photoemission, the conduction edges of insulators other than silica lay 0.5 eV too low on silicon, on average, and 0.5 eV too high on germanium. Barriers for holes were 0.7 eV too high on average, and Al₂O₃'s and HfO₂'s on silicon 0.9 to 2.3 eV too high. Nine of the alloy channels weren't compared, SiGe among them. The channel's gap, which the barrier for electrons subtracts, is unchecked, as are the density, the permittivity and the bonds.", "properties": {}}, "caveats": ["The potential feels no long-range field, and it sets where the ions near the interface end up, and so the interface's dipole. Melting eight pairs again in r²SCAN moved their mean barriers by up to 0.7 eV, and the standard errors leave that out.", "A stack has a gap if r²SCAN gives it over 0.3 eV at its one k-point. The others are averaged in, and the mean is unsound if they are the majority.", "By our own rule, a cell is partly crystallised if its cations' strongest Bragg peak is over half a perfect crystal's. Glassy ones have 0.15 to 0.4 of it, and some lie between.", "The hybrid's gaps of these glasses can miss those of real films by about 2 eV either way. Silica's is 9.9 eV against a measured 8.9 (Afanas'ev and Stesmans, 2000)."], "against_photoemission": "This very pair wasn't compared. In the check's Al₂O₃ on Si, the insulator's conduction edge over the channel's valence edge is 1.37 eV below the median of 4 series of measurements (whose values span 0.6 eV), and the barrier for holes is 1.87 eV above the median of 6 series of measurements (whose values span 1.0 eV). In the check's Al₂Hf₂O₇ on Si, the insulator's conduction edge over the channel's valence edge is 0.76 eV below one group's measured value, and the barrier for holes is 1.77 eV above one group's measured value. In the check's AlLaO₃ on Si, the insulator's conduction edge over the channel's valence edge is within 0.1 eV of one group's measured value, and the barrier for holes is 0.36 eV above what follows from that group's gap of the insulator. Nitrogen moves the valence edge, and this design may miss by another amount.", "percent_of_stacks_with_a_gap": 30.0, "channel_gap_ev": 1.117, "values": {"electron_barrier_ev": null, "hole_barrier_ev": null, "insulator_gap_ev": 5.318, "density_g_cm3": 3.99, "optical_permittivity": 3.156}, "standard_errors_of_sampling": {"electron_barrier_ev": 0.182, "hole_barrier_ev": 0.198, "insulator_gap_ev": 0.111, "density_g_cm3": 0.035, "optical_permittivity": 0.019}, "standard_deviation_between_stacks_ev": 0.543, "with_the_glass_edges_from": {"r2scan": {"electron_barrier_ev": null, "hole_barrier_ev": null}, "hse06": {"electron_barrier_ev": null, "hole_barrier_ev": null}, "dielectric_dependent_pbe0_at_rest": {"electron_barrier_ev": null, "hole_barrier_ev": null}}, "partly_crystallised_but_counted_with_the_rest": {"stacks": "0 of 10", "cells_of_the_glass": "0 of 6"}, "definitions": "The barrier for holes is the channel's valence edge less the insulator's, and that for electrons is the insulator's conduction edge less the channel's. By our own rule, the glass's valence edge passes over one filled level for every 20 anions, which in oxides usually puts it 0.2 to 0.7 eV under the highest, and with nitrogen can put it further. Its conduction edge passes over up to as many empty levels that are spread over fewer than ten atoms.", "notes_on_the_results": {"why_null": "Most of this design's stacks have no gap, so charge can cross their interfaces and pin the line-up. The mean barriers are left null, as are those of each stack with no gap."}, "run_times": ["r²SCAN and HSE06 on the channel's crystal in our DFT code (8 atoms): 26 s on 16 vCPUs (Intel Xeon).", "melt, quench and vibrations of the glass with PET-MAD, 6 runs (126 atoms): 3,796 to 3,954 s each on 4 vCPUs (AMD EPYC).", "r²SCAN relaxation of the glass in our DFT code, 6 runs (126 atoms): 141 to 302 s each on 16 vCPUs (AMD EPYC).", "levels of the glass in our DFT code, once with HSE06 and twice with dielectric-dependent PBE0, 6 runs (126 atoms): 407 to 602 s each on 16 vCPUs (AMD EPYC).", "melt and quench of the insulator on the channel with PET-MAD, 10 runs (244 atoms): 1,131 to 1,887 s each on 16 vCPUs (AMD EPYC, Intel Xeon).", "r²SCAN relaxation of the stack in our DFT code, 10 runs (244 atoms): 132 to 351 s each on 16 vCPUs (AMD EPYC, Intel Xeon)."]}